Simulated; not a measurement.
{"formula": "RbMn3(CO3)4", "space_group": "R32", "property": "magnetic ground state among collinear orders", "method": {"name": "r²SCAN+U (U = 1.7 eV on Mn)", "program": "dft", "known_error": "On oxides and halides with a U in our tests, it told rightly whether a magnet has a net moment or is an antiferromagnet in 158 of 184, missed measured ordered moments by 0.3 μB on average, and gave an order to 10 of 11 that really have none. Its competing phases and elements may have used any of our builds. Put on one zero, their energies agreed within 0.13 meV per atom in nine of ten, but about one magnetic run in fifty ended in another state."}, "notes": ["The moments are spins alone, and a site's is that within a sphere whose radius is about 0.4 of its atom's shortest bond.", "The polarisation is averaged over about 0.1 eV."], "caution": "Some of these results are doubtful; see the notes after them.", "values": {"magnetic_order": "ferromagnetic", "kind_of_order_is_decided_in_this_method": false, "net_moment_μB_per_formula_unit": 14.0, "magnetisation_T": 0.71, "site_moments_μB": {"Mn": 4.04}, "spin_polarisation_at_fermi_level_percent": 100, "whole_band_gap_of_the_insulating_spin_eV": 4.8, "list_of_orders": [{"order": "parallel spins", "energy_meV_per_magnetic_atom": 0}, {"order": "spins opposed in 1/3 of the Mn–Mn pairs at 3.53 Å, 1/3 at 4.49 Å and 1/3 at 4.89 Å", "energy_meV_per_magnetic_atom": 19.8}, {"order": "spins opposed in 2/3 of the Mn–Mn pairs at 3.53 Å, 2/3 at 4.49 Å and 2/3 at 4.89 Å", "energy_meV_per_magnetic_atom": 25}, {"order": "spins opposed in none of the Mn–Mn pairs at 3.53 Å, 2/3 at 4.49 Å and 2/3 at 4.89 Å", "energy_meV_per_magnetic_atom": 27}, {"order": "spins opposed in all of the Mn–Mn pairs at 3.53 Å, 1/3 at 4.49 Å and 2/3 at 4.89 Å", "energy_meV_per_magnetic_atom": 53}]}, "structure": {"cell": {"a": 9.685, "c": 8.501}, "sites": [["Rb", "3a", 0, 0, 0], ["Mn", "9d", 0.5408, 0, 0], ["C", "3b", 0, 0, 0.5], ["C", "9e", 0.4605, 0, 0.5], ["O", "9e", 0.5964, 0, 0.5], ["O", "9e", 0.8671, 0, 0.5], ["O", "18f", 0.0045, 0.2092, 0.7841]], "relaxed_in": "r²SCAN+U (U = 1.7 eV on Mn)", "starting_structure": "a calculated one from the Alexandria database"}, "ground_state": {"method": "r²SCAN+U", "program": "dft", "energy_above_hull_meV_per_atom": 37}, "notes_on_the_results": {"notes": ["By their coarse meshes of k-points, the list's energies can be several meV off.", "The magnetic order is undecided, since the lowest states are too close to rank with confidence. One of them has opposed spins and no net moment, and the values are for another.", "This is the lowest state found from nine collinear starts. The list's distances and energies, per Mn, are from rougher runs with fewer k-points, on the structure relaxed from parallel spins. With the two compared states relaxed and with the full k-points, the best other state lies 3.3 meV per Mn higher. The list leaves out further states, from +30 up.", "The best other state, which lay at +19.8 meV per Mn in the rougher runs, has relaxed into a structure that differs from the ground state's by a strain of up to 2.2% and shifts of up to 0.14 Å. A start with parallel spins that is relaxed from there reaches no clearly lower form.", "The electrons with a U may settle in several states, and this is the lowest that a search found in this cell.", "The ground state's Fermi level lies about 0.4 eV below a gap of about 3.2 eV, with 1 hole between them for every 20 atoms. A functional without exact exchange, or a high symmetry, can spread out a carrier that the real crystal traps. It is a half-metal, with its gap in the minority spin.", "The crystal comes out as a metal with its U, which suits insulators: a U favours moments, and an order of charges or orbitals that would open a gap can be missed."]}}